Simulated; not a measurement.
{"formula": "Cu2ZnSiTe2S2", "space_group": "C2", "property": "point defect", "of": {"defect": "Zn vacancy"}, "method": {"name": "HSE06 supercell at one k-point, with the atoms held where r²SCAN left them after a search in PBEsol, and corrected for its size", "program": "VASP 6.6.1, with our DFT code for the band gap and the permittivities, and pydefect 0.10.1 for the correction"}, "notes": ["Charges from +2 to −2 were calculated, in a supercell of 48 atoms whose images lie 10.5 Å apart. There, at one mean-value k-point, away from Γ, VASP relaxed 19 defect structures with PBEsol, and then, with r²SCAN, the best at each charge that the defect held. A relaxation stops, often at its first step in the second functional, once it is predicted to gain under 4 meV more in the first or 8 meV in the second, and that gain is counted. One that runs out of steps may have up to 50 meV left. The size correction (after Kumagai and Oba) uses a static permittivity of 10.8 to 11.4 by axis.", "At a charge of 0 or above, the vacancy's holes can bond the anions around it in many ways. So further starting structures brought those anions together, or moved one towards the empty site. The most promising new structures, if any, were also relaxed in r²SCAN, and count where it finds them clearly lower. A still lower one isn't ruled out.", "The remaining notes are on the crystal's structure and ground state.", "r²SCAN puts Cu's and Ag's filled d levels too high, so such a compound's gap is typically 0.6 to 1.1 eV too narrow, and can close."], "caution": "Some of these results are doubtful; see the notes after them.", "structure": {"cell": {"a": 12.405, "b": 5.602, "c": 5.575, "beta": 115.35}, "sites": [["Cu", "4c", 0.2496, 0, 0.3062], ["Zn", "2a", 0, 0.4745, 0], ["Si", "2b", 0, 0.0402, 0.5], ["Te", "4c", 0.1335, 0.7689, 0.871], ["S", "4c", 0.1192, 0.245, 0.383]], "relaxed_in": "r²SCAN", "starting_structure": "a calculated one from the Open Quantum Materials Database"}, "values": {"host_band_gap_eV": 1.78, "stable_charges": [0, -1, -2], "transition_levels": [{"charges": "0/-1", "above_valence_band_eV": null, "below_conduction_band_eV": null}, {"charges": "-1/-2", "above_valence_band_eV": null, "below_conduction_band_eV": null}]}, "ground_state": {"method": "r²SCAN", "program": "our DFT code", "energy_above_hull_meV_per_atom": 54, "magnetic_order": "none"}, "notes_on_the_results": {"notes": ["VASP then ran HSE06 on three of the defect's structures and on the perfect cell, with the atoms held. Those are the states that were stable in r²SCAN or might become so, and the hybrid hasn't tested any other charge. The valence-band top is the perfect cell's highest level, moved by r²SCAN's step from its k-point to the true top, and the gap of 1.8 eV is HSE06's by our DFT code. These values leave out spin–orbit coupling, which narrows the ground state's gap by 0.07 eV.", "A carrier is widely spread in the hybrid. In so small a cell its exchange with itself and the size correction then make its level too deep, so that isn't settled. In our tests such acceptors came out 0.15 to 0.35 eV deeper than measured.", "As the Fermi level rises through the gap, the defect's charge goes from 0 to −1, then −2. (0/−1) isn't settled, and came out 0.20 eV above the valence-band top and 1.58 eV below the conduction-band bottom. (−1/−2) isn't settled, and came out 0.59 eV above the valence-band top and 1.18 eV below the conduction-band bottom. No positive state was found to be stable in the gap.", "Counting from the valence-band top, the study from r²SCAN's energies, in the same gap, has (0/−1) at 0.06 eV; (−1/−2) at 0.37 eV.", "At a charge of −2, its 2 nearest S (at first 2.39 Å away) move about 0.05 Å outwards, and its 2 nearest Te (at first 2.65 Å away) move about 0.15 Å inwards. At a charge of −1, with one unpaired electron and 34% of the atoms' spin on two Te, its 2 nearest S (at first 2.39 Å away) move about 0.05 Å outwards, and its 2 nearest Te (at first 2.65 Å away) move about 0.2 Å inwards. At a charge of 0, its 2 nearest S (at first 2.39 Å away) move about 0.05 Å outwards, and its 2 nearest Te (at first 2.65 Å away) move about 0.2 Å inwards.", "At a charge of 0 and −1 a carrier has a wide orbital, which in so small a cell gains up to 0.12 eV too much by exchange with itself, so it may be bound that much less."], "on_the_method": {"known_error": "This sort of defect wasn't checked systematically, but donors' levels deeper than 0.1 eV were 0.3 eV from measured ones on average, and anion vacancies' 0.5 eV."}}, "run_times": {"this_property": ["Our DFT code, r²SCAN single point (8 atoms, 48 k-points): 9 s on 4 vCPUs (Intel Xeon 6975P-C).", "Our DFT code, HSE06 single point with band energies (8 atoms, 100 k-points, bands at 3 k-points): 2.0 min on 16 vCPUs (AMD EPYC).", "Our DFT code, r²SCAN single point with band energies (8 atoms, 135 k-points, bands at 4 k-points): 13 s on 4 vCPUs (AMD EPYC).", "Our DFT code, r²SCAN DFPT Γ-point phonons, permittivity and Born charges with their ground state (8 atoms, 128 k-points, further k-points of its own for the field's response): 2.9 min on 4 vCPUs (AMD EPYC 9R45).", "pydefect, finite-size charge corrections, 15 runs: 2 to 4 s each on 4 vCPUs, summing to 35 s.", "Its runs, timed or not, include those on the perfect crystal, and the semilocal search for the defect's structures."]}}